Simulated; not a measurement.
{"formula": "Li4TeO5", "space_group": "P-1", "property": "surface energy and band edges", "of": {"face": "(1 -1 3)", "termination": "0.5 O (out of Li4TeO5), with Li4TeO4.5 (out of Li4TeO5) at 1.96 Å and Li4TeO5 at 4.04 Å beneath it as cut"}, "method": {"name": "r²SCAN on a slab", "program": "dft"}, "notes": ["The cut isn't flat, but goes round some atoms.", "The cut breaks 29.8 Li–O (2.05 to 2.40 Å) and 2.3 Te–O (2.03 Å) bonds per nm², for the two new faces together.", "The slab is bare and stoichiometric. A learned potential (PET-OMat) chose its cut and starting positions, from which r²SCAN relaxed it, with its middle held.", "The values leave out spin–orbit coupling.", "The remaining notes are on the crystal's structure and ground state.", "The gap in r²SCAN is typically 20 to 30% too narrow, by our tests."], "caution": "Some of these results are doubtful; see the notes after them.", "structure": {"cell": {"a": 5.1, "b": 5.162, "c": 7.749, "alpha": 107.7, "beta": 101.99, "gamma": 101.72}, "sites": [["Li", "1a", 0, 0, 0], ["Li", "1f", 0.5, 0, 0.5], ["Li", "2i", 0.0739, 0.196, 0.6813], ["Li", "2i", 0.2043, 0.3861, 0.3961], ["Li", "2i", 0.271, 0.6058, 0.1127], ["Te", "2i", 0.3911, 0.7893, 0.788], ["O", "2i", 0.0755, 0.6101, 0.847], ["O", "2i", 0.1636, 0.817, 0.5725], ["O", "2i", 0.2812, 0.0097, 0.2494], ["O", "2i", 0.3677, 0.1688, 0.9561], ["O", "2i", 0.449, 0.4384, 0.6694]], "relaxed_in": "r²SCAN", "starting_structure": "a measured one from the Crystallography Open Database", "slab": {"atoms": 160, "thickness_A": 16.7, "surface_cell": {"a": 6.48, "b": 13.48, "gamma": 89.0}}}, "values": {"surface_energy_J_per_m2": null, "ionisation_energy_eV": null, "electron_affinity_eV": null}, "ground_state": {"method": "r²SCAN", "program": "dft", "energy_above_hull_meV_per_atom": 0, "magnetic_order": "none"}, "notes_on_the_results": {"notes": ["More than 3.5 Å below the face, neighbouring atoms move 0.5 Å against each other as the slab relaxes, so it may no longer be a piece of this crystal. So its figures are unreliable, and none is given as a value."], "on_the_method": {"known_error": "None applies, since it gives no value."}}, "run_times": {"this_property": ["The learned potential PET-OMat, first guess at the structure, which DFT may not use (20 atoms): 22 s on 4 vCPUs (AMD EPYC).", "The learned potential PET-OMat, screening and relaxations of candidate slabs, 5 runs: from 2.0 min (at most 128 atoms, 1 face) to 15 min (at most 128 atoms, 18 faces) on 16 vCPUs (AMD EPYC), summing to 26 min.", "r²SCAN relaxation in a fixed cell, 8 runs (cell with vacuum): from 26 s (80 atoms, 6 k-points, 7 steps) to 2.3 min (160 atoms, 6 k-points, 9 steps) on 16 vCPUs (AMD EPYC), summing to 7.8 min.", "r²SCAN single point, 13 runs: from 5 s (20 atoms, 96 k-points) to 71 s (160 atoms, 6 k-points, cell with vacuum) on 16 vCPUs (AMD EPYC), summing to 6.9 min.", "r²SCAN single point (20 atoms, 72 k-points): 11 s on 4 vCPUs (AMD EPYC).", "r²SCAN single point with band energies, 4 runs (cell with vacuum): from 95 s (120 atoms, 12 k-points, bands at 20 k-points) to 2.2 min (160 atoms, 8 k-points, bands at 17 k-points) on 16 vCPUs (AMD EPYC), summing to 7.4 min.", "r²SCAN single point with band energies, 2 runs (20 atoms, bands at 1 k-point): 9 s (40 k-points) and 10 s (48 k-points) on 4 vCPUs (AMD EPYC).", "HSE06 single point with band energies (20 atoms, 40 k-points, bands at 1 k-point): 14 s on 16 vCPUs (AMD EPYC).", "HSE06 single point, 3 runs (cell with vacuum): from 41 s (100 atoms, 2 k-points) to 1.8 min (100 atoms, 4 k-points) on 16 vCPUs (AMD EPYC), summing to 3.3 min.", "Together these used 14 vCPU-hours.", "These runs were for 4 cuts of its faces together."]}}